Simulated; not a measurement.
{"formula": "BaYFe2O5", "space_group": "P4/mmm", "property": "quasiparticle band gap", "method": {"name": "G₀W₀ from r²SCAN, without phonons or spin–orbit coupling", "program": "VASP 6.6.1", "known_error": "In our tests on 16 magnetic insulators of 3d metals, G₀W₀ from r²SCAN missed the measured gap, mostly an optical one, by 0.35 eV on average and by 1.1 at worst, and was usually too narrow."}, "notes": ["The d orbitals of Fe are filled as in the ground state, but neither r²SCAN nor G₀W₀ has a U.", "VASP gives the quasiparticle levels, in the ground state's magnetic order, and our own scripts extrapolate them in k-points and basis and interpolate them between k-points.", "The remaining notes are on the crystal's structure and ground state.", "A measured crystal that otherwise matches it is reported with a distortion to a lower symmetry, which the calculated one lacks.", "In our tests on oxides, the gap in r²SCAN with a U missed measured ones by 0.5 eV on average, and was about as often too wide as too narrow.", "r²SCAN+U can choose the wrong magnetic order, or give one to a crystal that really has none."], "caution": "The crystal's structure or ground state is in some doubt; see the notes after the results.", "values": {"band_gap_eV": null, "numerical_error_eV": 0.3}, "structure": {"cell": {"a": 3.931, "c": 7.463}, "sites": [["Ba", "1a", 0, 0, 0], ["Y", "1b", 0, 0, 0.5], ["Fe", "2h", 0.5, 0.5, 0.2726], ["O", "1c", 0.5, 0.5, 0], ["O", "4i", 0, 0.5, 0.312]], "relaxed_in": "r²SCAN+U (U = 2.5 eV on Fe)", "starting_structure": "a calculated one from the Materials Project"}, "ground_state": {"method": "r²SCAN+U", "program": "our DFT code", "energy_above_hull_meV_per_atom": 36, "band_gap_eV": 1.0, "magnetic_order": "antiferromagnetic"}, "notes_on_the_results": {"notes": ["The gap is roughly 1.2 eV, but its numerical error is too large for it to be given as a value.", "By their charge within the atoms' spheres, the states at the top are 50% Fe d and 24% O p, and those at the bottom 80% Fe d. In these runs r²SCAN's own gap is 0.56 eV. The electrons' permittivity ε∞, in the RPA on r²SCAN's orbitals, is 7.5 on the finest mesh, and 8.2 on the one before. The quasiparticles' weights Z are 0.67 at the top and 0.59 at the bottom.", "Convergence: meshes of 4, 16 and 27 k-points, with the screening and the empty bands cut off at 100 eV, put the two edge states 1.28 eV apart. Extrapolating the mesh changes that by +0.02 eV, and extrapolating the basis by −0.12 eV. These steps are numerical, and only their sum is G₀W₀'s gap. The basis's effect was found by G₀W₀ from r²SCAN+U on a coarse mesh, in the chemical cell with parallel spins, with cutoffs of up to 400 eV, and carried to these states by a fit on their orbitals. The gap's numerical error is about ±0.30 eV, mostly from the basis.", "With a weight Z as low as 0.59 the one-step correction is unreliable, which the numerical error doesn't cover. The basis's effect was found from orbitals whose gap on the coarse mesh is 1.4 eV, far from r²SCAN's. In our tests on three fluorides of Cu and Cr with such a difference, that effect was wrong by up to 0.6 eV, in either direction. The numerical error allows only 0.15 eV for this.", "The remaining notes are on the crystal's structure and ground state.", "Another structure of this formula, one from the Materials Project in space group Pmma, lies 17 meV per atom below the crystal.", "The lowest calculated mixture of competing phases rests on the fitted energy of Fe, with which that metal's compounds are usually off by 0.1 eV for each of its atoms, and seldom by over 0.3. Alloys and other metal-rich compounds of Fe are left out in r²SCAN+U, and one of them might lower the mixture."]}, "run_times": {"this_property": ["Our DFT code, r²SCAN+U single point with band energies (18 atoms, 200 k-points, bands at 6 k-points, spin-polarised): 11 s on 16 vCPUs (AMD EPYC)."]}}